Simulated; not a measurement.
{"formula": "HoNiB4", "space_group": "I4/mmm", "property": "surface energy and work function", "of": {"face": "(1 0 1)", "terminations": ["half a plane of B, with Ho at 0.51 Å beneath it as cut", "half a plane of B, with 4 B at 1.27 Å beneath it as cut"]}, "method": {"name": "r²SCAN on a slab", "program": "our DFT code", "known_error": "In our r²SCAN tests, work functions were 0.2 eV too low on average and up to 0.7 (37 faces of 16 crystals), and five elements' mean surface energies within 21% of measurement; compounds' are untested."}, "notes": ["The slab has no spin, so any moment that Ni would take up at the face is left out.", "The surface stress is rough: in our test on one face of a metal, it went from 0.8 to 1.9 N/m with the mesh and the thickness.", "The cut leaves half of one plane on each side, and a face that ends in a whole plane can have very different values.", "The cut breaks 47.3 Ho–B (2.75 to 2.86 Å), 11.8 B–B (1.67 to 1.74 Å), 7.1 Ni–B (2.06 to 2.17 Å), 4.7 Ho–Ni (2.94 Å) and 2.4 Ho–Ho (3.46 Å) bonds per nm², for the two new faces together.", "The slab's two sides differ, so its energy and stress are their means, and any pair of numbers is in the order of the terminations.", "The slab is bare and stoichiometric. A learned potential (PET-OMat) chose its cut and starting positions, from which r²SCAN relaxed it, with its middle held. A reconstruction may have been missed, and no other thickness was tried.", "The remaining notes are on the crystal's structure and ground state.", "Ho is calculated as trivalent, with its 4f electrons held in the core, so their moment and levels are left out. Its PAW file is pslibrary's, regenerated with an added f projector that was set by agreement with VASP."], "structure": {"cell": {"a": 7.482, "c": 8.476}, "sites": [["Ho", "4d", 0, 0.5, 0.25], ["Ho", "4e", 0, 0, 0.2961], ["Ni", "8i", 0.2276, 0, 0], ["B", "16l", 0.2238, 0.3883, 0], ["B", "16m", 0.2327, 0.2327, 0.1526]], "relaxed_in": "r²SCAN", "starting_structure": "a calculated one from the Materials Project", "slab": {"atoms": 48, "thickness_A": 11.2, "surface_cell": {"a": 6.78, "b": 6.78, "gamma": 67.0}}}, "values": {"mean_surface_energy_J_per_m2": 2.66, "work_function_eV": [3.94, 5.44], "mean_tensile_surface_stress_averaged_over_directions_N_per_m": 1.0, "outer_atoms_move_out_from_slab_middle_A": [{"B": -0.05}, {"B": -0.23}]}, "ground_state": {"method": "r²SCAN", "program": "our DFT code", "energy_above_hull_meV_per_atom": 0, "magnetic_order_without_4f_moments": "none"}, "notes_on_the_results": {"notes": ["Another cut of this face gives 2.66 J/m², as the mean of its two sides."]}, "run_times": {"this_property": ["The learned potential PET-OMat, first guess at the structure, which DFT may not use (24 atoms): 8 s on 4 vCPUs (AMD EPYC).", "The learned potential PET-OMat, screening and relaxations of candidate slabs, 4 runs: from 2.4 min (at most 112 atoms, 1 face) to 5.5 min (at most 112 atoms, 7 faces) on 16 vCPUs (AMD EPYC), summing to 16 min.", "Our DFT code, r²SCAN relaxation in a fixed cell, 5 runs (cell with vacuum): from 33 s (48 atoms, 36 k-points, 6 steps) to 2.5 min (96 atoms, 18 k-points, 8 steps) on 16 vCPUs (AMD EPYC), summing to 6.1 min.", "Our DFT code, r²SCAN single point, 9 runs: from 26 s (24 atoms, 768 k-points) to 2.0 min (96 atoms, 32 k-points, cell with vacuum) on 16 vCPUs (AMD EPYC), summing to 11 min.", "Together these used 8.9 vCPU-hours.", "These runs were for 5 cuts of its faces together."]}}